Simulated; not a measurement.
{"formula": "Fe2Rh5Ir2", "space_group": "P-1", "property": "Mössbauer parameters", "of": {"nucleus": "193Ir"}, "method": {"name": "r²SCAN", "program": "dft", "known_error": "These runs use the DFT code's usual PAW data, as the ground state did."}, "notes": ["The hyperfine field rests on the calculated magnetic order, leaves out its orbital and dipolar parts, which can be as large, and isn't given as a value. It has hardly been tested at this nucleus, and may be several times off.", "Spin–orbit coupling is left out, which can move the gradients at and beside Ir. In our tests it moved some heavy elements' by next to nothing, and Bi's in Bi₂Se₃ by over half.", "The gradients are those of the magnetic state, whose order, uneven filling of the orbitals or slight distortion can give a site a gradient or an asymmetry that the structure's symmetry forbids.", "The remaining notes are on the crystal's structure and ground state.", "r²SCAN puts the magnetic metals Cr, Fe and Co too low in energy beside many of their compounds, so one that has been made can seem unstable, most of all where that element is among its competing phases.", "r²SCAN can give a metal moments that are too large, or that the real one lacks, and can choose the wrong order."], "structure": {"cell": {"a": 4.627, "b": 4.63, "c": 6.013, "alpha": 74.96, "beta": 82.37, "gamma": 80.77}, "sites": [["Fe", "2i", 0.3289, 0.6689, 0.3306], ["Rh", "1a", 0, 0, 0], ["Rh", "2i", 0.1156, 0.5538, 0.7704], ["Rh", "2i", 0.4448, 0.2225, 0.1141], ["Ir", "2i", 0.2268, 0.1119, 0.5558]], "relaxed_in": "r²SCAN", "starting_structure": "a calculated one from the Alexandria database"}, "values": {"sites": {"Ir": {"isomer_shift_mm_per_s": 0.7, "quadrupole_splitting_mm_per_s": 0.32, "Vzz_1e21_V_per_m2": 1.96, "asymmetry": 0.65, "Vzz_axis": "towards a neighbouring Rh", "contact_hyperfine_field_T": null}}}, "ground_state": {"method": "r²SCAN", "program": "dft", "energy_above_hull_meV_per_atom": 65, "magnetic_order": "antiferromagnetic"}, "notes_on_the_results": {"notes": ["The parameters are for atoms at rest. Velocities are for the γ ray of 73 keV. The splitting has the sign of eQVzz, for the ground level's tabulated quadrupole moment Q of +751 mb (Stone, IAEA, INDC(NDS)-0833, 2021).", "At Ir the calculation gives a contact hyperfine field of size 25.6 T.", "By Löwdin's projections in the DFT code, Ir's d orbitals hold 7.93 electrons, and dxy + dx²−y² − (dxz + dyz)/2 − dz² is +0.05, with z along the axis of Vzz. These counts move charge from anions to cations, so they compare only between sites with like neighbours, and to about 0.03 electron. A positive imbalance makes Vzz more positive, but uneven p orbitals, which aren't counted, often outweigh it.", "The isomer shift is against Ir metal, from the density at the nucleus by a straight line that is fitted to the measured shifts of 7 sites. So few sites make the known error itself unsure, and five of them are complex ions, which we calculated in salts of our own choice."]}, "run_times": {"this_property": ["r²SCAN single point with electric field gradients (18 atoms, 840 k-points, spin-polarised): 5.1 min on 60 vCPUs (Intel Xeon).", "r²SCAN single point with electric field gradients on a coarser k-mesh as a check (18 atoms, 385 k-points, spin-polarised): 1.9 min on 16 vCPUs (Intel Xeon).", "r²SCAN single point (18 atoms, 432 k-points, spin-polarised): 2.5 min on 16 vCPUs (AMD EPYC).", "Together these used 6.3 vCPU-hours."]}}